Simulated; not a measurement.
{"formula": "Sr5SeS4", "space_group": "C2/m", "property": "point defect", "of": {"defect": "F on Se's site"}, "method": {"name": "HSE06 supercell at one k-point, with the atoms held where r²SCAN+rVV10 left them after a search in PBEsol, and corrected for its size", "program": "VASP 6.6.1, with our DFT code for the band gap and the permittivities, and pydefect 0.10.1 for the correction"}, "notes": ["Charges from +1 to −1 were calculated, in a supercell of 50 atoms whose images lie 10.5 Å apart. There, at one mean-value k-point, away from Γ, VASP relaxed eleven defect structures with PBEsol, and then, with r²SCAN+rVV10, the best at each charge that the defect held. A relaxation stops, often at its first step in the second functional, once it is predicted to gain under 4 meV more in the first or 8 meV in the second, and that gain is counted. One that runs out of steps may have up to 50 meV left. The size correction (after Kumagai and Oba) uses a static permittivity of 10.3.", "Only the nearest neighbours are listed, so longer bonds may be left out.", "The remaining notes are on the crystal's structure and ground state.", "The gap in r²SCAN+rVV10 is typically 20 to 30% too narrow, by our tests."], "caution": "Some of these results are doubtful; see the notes after them.", "values": {"host_band_gap_eV": 3.29, "stable_charges": [1, 0], "further_charges_may_be_stable": true, "transition_levels": [{"charges": "+1/0", "above_valence_band_eV": 3.24, "below_conduction_band_eV": 0.05, "kind": "shallow donor"}]}, "structure": {"cell": {"a": 14.216, "b": 4.285, "c": 10.502, "beta": 119.5}, "sites": [["Sr", "2a", 0, 0, 0], ["Sr", "4i", 0.2019, 0, 0.8045], ["Sr", "4i", 0.3969, 0, 0.6034], ["Se", "2c", 0, 0, 0.5], ["S", "4i", 0.2007, 0, 0.2981], ["S", "4i", 0.4008, 0, 0.0996]], "relaxed_in": "r²SCAN+rVV10", "starting_structure": "a calculated one from the Alexandria database"}, "ground_state": {"method": "r²SCAN+rVV10", "program": "our DFT code", "energy_above_hull_meV_per_atom": 5, "magnetic_order": "none"}, "notes_on_the_results": {"notes": ["VASP then ran HSE06 on two of the defect's structures and on the perfect cell, with the atoms held. Those are the states that were stable in r²SCAN or might become so, and the hybrid hasn't tested any other charge. The valence-band top is the perfect cell's highest level, moved by r²SCAN's step from its k-point to the true top, and the gap of 3.3 eV is HSE06's by our DFT code.", "As the Fermi level rises through the gap, the defect's charge goes from +1 to 0. (+1/0) is shallow: no deeper state of its electron was found, and a hydrogen-like model with a calculated band mass of 0.41 free-electron masses binds it by roughly 0.052 eV. No negative state was found to be stable in the gap.", "Counting from the valence-band top, the study from r²SCAN+rVV10's energies, in the same gap, has (+1/0) shallow, about 0.052 eV from the conduction-band bottom by a hydrogen-like model.", "At a charge of +1, it has 3 Sr at 2.58 to 2.61 Å, where Se had 6 Sr at 3.08 Å (of which 3 Sr are now 3.60 to 3.70 Å away), and lies 0.7 Å off the site.", "In HSE06 some of the charge is in a band at a charge of 0, so that state is left out.", "At a charge of −1 the extra electrons spread widely from each of the search's usual starting structures that settled in PBEsol, whose conduction band lies too low. So four distorted starting structures were relaxed again at a k-point where that band lies 0.68 eV higher. None gave a settled structure with those electrons localised in the gap. A DX centre isn't ruled out.", "These further numbers aren't settled. A state at a charge of 0 isn't counted, since some of the charge is in a band. If it is counted, then by HSE06's own states, at +1 and 0, (+1/0) lies 0.00 eV inside the conduction band. The energy of so spread an electron depends on the cell. At its one k-point, the perfect crystal's lowest empty level lies 0.26 eV above the conduction-band bottom, and the electron gains up to 0.09 eV by exchange with itself.", "A shallow level's depth isn't the hybrid's own, since the model takes its mass and permittivity from the study in r²SCAN. HSE06 often makes so wide a gap too narrow, by a few tenths of an eV or, in the widest, by over 2 eV, so levels may lie further from one edge or both than is given, and one just inside the true gap may be missed."], "on_the_method": {"known_error": "Twenty donors' levels were 0.13 eV from measured ones on average, but the eight deeper than 0.1 eV were 0.3 off and the worst 1.2."}}, "run_times": {"this_property": ["Our DFT code, r²SCAN single point, 2 runs (10 atoms): 6 s (36 k-points) and 16 s (144 k-points) on 4 vCPUs (AMD EPYC).", "Our DFT code, r²SCAN single point with band energies (10 atoms, 36 k-points, bands at 86 k-points): 8 s on 16 vCPUs (AMD EPYC).", "Our DFT code, r²SCAN single point with band energies (10 atoms, 36 k-points, bands at 33 k-points): 13 s on 4 vCPUs (AMD EPYC).", "Our DFT code, HSE06 single point with band energies (10 atoms, 36 k-points, bands at 1 k-point): 43 s on 16 vCPUs (Intel Xeon).", "Our DFT code, r²SCAN single point with band energies (10 atoms, 81 k-points, bands at 4 k-points): 12 s on 4 vCPUs (Intel Xeon).", "Our DFT code, r²SCAN DFPT Γ-point phonons, permittivity and Born charges with their ground state (10 atoms, 36 k-points, further k-points of its own for the field's response): 22 s on 16 vCPUs (Intel Xeon).", "pydefect, finite-size charge corrections, 10 runs: 2 to 3 s each on 4 vCPUs (AMD EPYC), summing to 25 s.", "Its runs, timed or not, include those on the perfect crystal, and the semilocal search for the defect's structures."]}}